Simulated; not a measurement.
{"formula": "RbInS2", "space_group": "I4/mcm", "property": "orbital make-up of the electronic states", "method": {"name": "r²SCAN+rVV10, with Löwdin's projections of the states", "program": "our DFT code", "known_error": "In our tests on 61 crystals, our DFT code and VASP agreed within 0.05 eV on a centre and 1 point on a share nine times in ten, but another choice of orbitals often changes a share by 10 to 60% of itself, and typically moves a centre by 0.1 eV, or by 0.3 for an early metal's d and 0.7 for a metal's p."}, "notes": ["Our DFT code projects the states on free atoms' orbitals, made orthogonal by Löwdin's method, and our own script averages over energy, so counts and shares are approximate.", "A shell's centre is the mean energy of the middle 80% of its filled states, over all its element's atoms, and its marks are the means around their 10% and 90% points. Its count includes its share of the bonds, so a formally empty shell has one too.", "Energies are from the valence-band top, and states are counted down to −17 eV. A shell may have gaps between its marks, so its centre is a mean and needn't be a level. Weight in a distant band can pull a mark far out, and the centre too.", "The shares of the highest filled and the lowest empty state are means over any states that are degenerate with them. Those within 0.3 eV can differ, since a flatter band nearby can outweigh that state.", "These states are calculated without spin–orbit coupling, which would split In 5p and Rb 4p.", "The remaining notes are on the crystal's structure and ground state.", "The gap in r²SCAN+rVV10 is typically 20 to 30% too narrow, by our tests."], "caution": "Some of these results are doubtful; see the notes after them.", "structure": {"cell": {"a": 7.966, "c": 6.753}, "sites": [["Rb", "4a", 0, 0, 0.25], ["In", "4b", 0, 0.5, 0.25], ["S", "8h", 0.1635, 0.6635, 0]], "relaxed_in": "r²SCAN+rVV10", "starting_structure": "a calculated one from the Materials Cloud three-dimensional crystals database, as copied in the data set Massive Atomic Diversity"}, "values": {"filled_shells": {"Rb 4p": {"electrons_per_atom": 6.0, "centre_eV": -9.98, "lower_mark_eV": -10.7, "upper_mark_eV": -9.6}, "In 5s": {"electrons_per_atom": 0.9, "centre_eV": -5.45, "lower_mark_eV": -12.1, "upper_mark_eV": -3.7}, "In 5p": {"electrons_per_atom": 1.5, "centre_eV": null, "lower_mark_eV": null, "upper_mark_eV": -1.3}, "S 3p": {"electrons_per_atom": 4.9, "centre_eV": -1.44, "lower_mark_eV": -3.8, "upper_mark_eV": -0.5}}, "shares_within_0.3_eV_of_the_valence_band_top_percent": {"S 3p": 96, "In 5p": 1, "the rest": 3}, "shares_within_0.3_eV_of_the_conduction_band_bottom_percent": {"S 3p": 28, "In 5s": 25, "In 5p": 1, "the rest": 46}, "shares_of_the_highest_filled_state_percent": {"S 3p": 97, "the rest": 3}, "shares_of_the_lowest_empty_state_percent": {"S 3p": 24, "In 5s": 23, "the rest": 53}}, "ground_state": {"method": "r²SCAN+rVV10", "program": "our DFT code", "energy_above_hull_meV_per_atom": 24, "magnetic_order": "none"}, "notes_on_the_results": {"notes": ["Part of In 5p lies far down, among the s bands, which pull its lower mark down to −11.8 eV, and can pull its centre too, which comes out at −5.12 eV, so neither is given as a value.", "The highest energy at which Rb 4p holds most of the states is −9.42 eV, and the next band begins 4.35 eV above that.", "The rest of the states lies in shells that aren't named, such as most elements' outer s, or in no orbital, as between the atoms. At the conduction-band bottom it is so large that the named shells are a poor description. Most metals' empty p shells aren't projected on, so their neighbours' counts and shares take in part of that weight.", "The remaining notes are on the crystal's structure and ground state.", "The crystal lies 24 meV per atom above another structure of this formula, a measured one (COD 1535651) in space group C2/c."]}, "run_times": {"this_property": ["Our DFT code, r²SCAN+rVV10 single point with density of states (8 atoms, 5×5×5 k-mesh, 11×11×11 k-mesh for the density of states): 12 s on 16 vCPUs (AMD EPYC)."]}}